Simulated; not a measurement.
{"formula": "Zr2Al", "space_group": "P6_3/mmc", "property": "electron–phonon coupling and superconductivity", "method": {"name": "An attempt at harmonic phonons and their coupling to the electrons by linear response in r²SCAN, without spin–orbit coupling", "program": "dft", "known_error": "In our tests, several metals that have been made had an imaginary phonon in PBEsol, and of the 48 that didn't, three had one in r²SCAN."}, "caution": "The crystal's structure or ground state is in some doubt; see the notes after the results.", "structure": {"cell": {"a": 4.899, "c": 5.937}, "sites": [["Zr", "2a", 0, 0, 0], ["Zr", "2c", "1/3", "2/3", 0.25], ["Al", "2d", "1/3", "2/3", 0.75]], "relaxed_in": "r²SCAN", "starting_structure": "a calculated one from the Materials Project"}, "values": {"electron_phonon_coupling_lambda": null, "superconducting_temperature_K": null}, "ground_state": {"method": "r²SCAN", "program": "dft", "energy_above_hull_meV_per_atom": 11, "magnetic_order": "none"}, "notes_on_the_results": {"notes": ["No value is given. In r²SCAN it has an imaginary harmonic phonon, of 5.6i meV at q = (0.33, 0.33, 0) in the reciprocal axes of the cell that is given. The crystal may distort, or be held by its atoms' own motion, or the functional may be wrong. In that phonon, Zr has 71% of the atoms' mean square displacement and Al 29%. That displacement is 61% in the plane of a and b and 39% along c. Of the mean square motion between Zr and its nearest neighbours (Zr and Al), 42% is along the bonds and the rest across them.", "The remaining notes are on the crystal's structure and ground state.", "Learned potentials relaxed some other structures of this formula and put them higher, and DFT didn't calculate them, so one may still be lower."]}, "run_times": {"this_property": ["r²SCAN single point, 2 runs (6 atoms): 5 s (100 k-points) and 8 s (900 k-points) on 4 vCPUs (AMD EPYC).", "r²SCAN relaxation (6 atoms, 448 k-points, 2 steps): 8 s on 4 vCPUs (AMD EPYC).", "r²SCAN DFPT electron–phonon coupling with its ground state, Boltzmann resistivity and Eliashberg equations, stopped early after an imaginary phonon (6 atoms, 486 k-points, 18-point q-mesh): 80 s on 16 vCPUs (AMD EPYC).", "Together these used 23 vCPU-minutes."]}}